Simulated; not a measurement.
{"formula": "V2W3Mo4", "space_group": "P-3m1", "property": "relaxed structure and formation energy", "method": {"name": "r²SCAN", "program": "dft", "known_error": "On alloys and other crystals with few anions or none in our tests, it missed measured formation enthalpies by 0.05 eV per atom and volumes by 1.5% on average. Its competing phases and elements may have used one too. Put on one zero, their energies agreed within 0.13 meV per atom in nine of ten, but about one magnetic run in fifty ended in another state."}, "notes": ["A learned potential took the relaxation's first steps, and DFT finished it. No distortion of lower symmetry was looked for, except any that an order of spins or orbitals brings, so the crystal may be unstable against one.", "The values with spin–orbit coupling rest on a further run, with no atom moved. All the others leave it out.", "The hull is built from a list of measured and predicted phases of these elements, in the same method. Most of those were relaxed by a learned potential and then loosely by DFT, which in a few left the potential's cell as it was.", "In our tests the cohesive energies of 22 transition metals missed by 0.4 eV per atom on average, and a compound carries its elements' errors in proportion.", "The states at the Fermi level are averaged over about 0.1 eV.", "A label such as W1 counts that element's sites, in the structure's order.", "The formation energy is relative to bcc V, bcc W and bcc Mo.", "Our list of phases has no other structure of this formula, so none was compared."], "values": {"formation_energy_eV_per_atom": -0.103, "energy_above_hull_meV_per_atom": 0, "cohesive_energy_eV_per_atom": 6.3, "band_gap_eV": 0.0, "states_at_fermi_level_per_eV_per_atom": 0.47, "unenhanced_sommerfeld_coefficient_mJ_per_K2_per_mol_of_atoms": 1.11, "density_g_per_cm3": 12.6, "volume_Å3_per_atom": 15.19, "magnetic_order": "none", "formation_energy_with_spin_orbit_eV_per_atom": -0.095, "band_gap_with_spin_orbit_eV": 0.0, "states_at_fermi_level_with_spin_orbit_per_eV_per_atom": 0.47, "dimensions_of_bonding": 3, "is_polar": false, "nearest_neighbours_Å": {"W–Mo": 2.69, "V–Mo": 2.7}, "neighbours": {"V": "7 Mo at 2.70 Å and 7 W (1 at 2.74, 3 at 3.11 and 3 at 3.12 Å)", "W1": "8 Mo at 2.70 Å and 6 V at 3.11 Å", "W2": "7 Mo (4 at 2.69 and 3 at 3.13 Å), 3 W at 2.71 Å and 4 V (1 at 2.74 and 3 at 3.12 Å)", "Mo1": "7 W (3 at 2.69, 1 at 2.70 and 3 at 3.13 Å), 3 V at 2.70 Å and 4 Mo (1 at 2.72 and 3 at 3.12 Å)", "Mo2": "4 W (1 at 2.69 and 3 at 2.70 Å), 4 V at 2.70 Å and 6 Mo at 3.12 Å"}, "lowest_mixture_of_other_formulas": [{"formula": "VW2Mo2", "space_group": "R-3m", "share_of_atoms": 0.556, "formation_energy_eV_per_atom": -0.093, "structure_is_by_analogy": true}, {"formula": "VWMo2", "space_group": "Fm-3m", "share_of_atoms": 0.444, "formation_energy_eV_per_atom": -0.111, "structure_is_from": "OQMD"}], "energy_above_that_mixture_meV_per_atom": -2}, "structure": {"cell": {"a": 4.408, "c": 8.125}, "sites": [["V", "2d", "1/3", "2/3", 0.2208], ["W", "1a", 0, 0, 0], ["W", "2d", "1/3", "2/3", 0.5581], ["Mo", "2c", 0, 0, 0.3328], ["Mo", "2d", "1/3", "2/3", 0.8891]], "relaxed_in": "r²SCAN", "before_relaxation": {"source": "a guess, made by putting other elements into another crystal's structure, and relaxing or resizing it with learned potentials", "space_group": "P-3m1", "cell": {"a": 4.417, "c": 8.125}, "sites": [["V", "2d", "1/3", "2/3", 0.2211], ["W", "1a", 0, 0, 0], ["W", "2d", "1/3", "2/3", 0.5572], ["Mo", "2c", 0, 0, 0.3324], ["Mo", "2d", "1/3", "2/3", 0.889]]}}, "notes_on_the_results": {"notes": ["The relaxed crystal is itself among the listed phases, one built by analogy with a form of Ti₂W₃Mo₄.", "No lower state came from starting with parallel or opposed spins."]}, "run_times": {"relaxation_and_ground_state": ["The learned potential PET-OMat, first guess at the structure, which DFT may not use (9 atoms): 6 s on 4 vCPUs (AMD EPYC).", "r²SCAN single point, 7 runs (9 atoms): from 10 s (288 k-points, light settings) to 21 s (288 k-points, spin-polarised, light settings) on 4 vCPUs (AMD EPYC), summing to 1.9 min.", "r²SCAN single point, 4 runs (18 atoms, 144 k-points, spin-polarised, light settings): 10 to 21 s each on 16 vCPUs (AMD EPYC), summing to 63 s.", "r²SCAN relaxation, 2 runs (9 atoms): 8 s (375 k-points, 5 steps) and 14 s (726 k-points, 4 steps) on 16 vCPUs (AMD EPYC).", "r²SCAN single point with band energies (9 atoms, 375 k-points, bands at 208 k-points): 10 s on 16 vCPUs (AMD EPYC).", "r²SCAN single point with density of states (9 atoms, 196 k-points, 1,568-point k-mesh for the density of states): 7 s on 16 vCPUs (AMD EPYC).", "r²SCAN+SOC single point with density of states (9 atoms, 196 k-points, 1,568-point k-mesh for the density of states): 20 s on 16 vCPUs (AMD EPYC).", "Together these used 40 vCPU-minutes."]}}